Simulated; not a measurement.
{"step": "CH3NH2* → CH3* + NH2*", "face": "MnP-type RhSi(011)", "about": "Part of a network of reactions for the thermal atomic layer deposition of RhSi on itself. The slab was cut from the crystal at rev-vdW-DF2's lattice (a = 5.570, b = 3.107, c = 6.393 Å), and is 7.0 Å thick, with its lowest 50% of atoms held and Si outermost. In rev-vdW-DF2 it had the lowest surface energy of 38 endings of 9 low-index faces that aren't polar, each in its smallest cell, at chemical potentials midway between those of the film's equilibria with its two neighbouring solids. In rev-vdW-DF2's tests of this slab with Cl, CO and an adatom, a finer k-mesh than the energies' moved an energy of adsorption by up to 0.02 eV (1.2%), and more held layers by 0.05 eV (3.8%), where the percentages are of those energies' mean size. The film is taken to be this form of the crystal, though it may grow in another, or be amorphous.", "method": "Plane-wave PAW DFT in our DFT code. rev-vdW-DF2 made the structures and vibrations, from starts that learned potentials proposed, and r²SCAN+rVV10, optB88-vdW and RPBE are single points on those structures. optB88-vdW is close kin to rev-vdW-DF2, so their agreement shows little, and RPBE has no dispersion, so it binds large fragments too weakly. A star marks what is adsorbed. Each fragment is alone in its cell on a clean face, where a film that grows is crowded and rough. Energies are electronic, with no zero-point energy unless they say so. The slab is Rh48Si48, with its lowest 48 atoms held, in a cell of 1.58 nm² by 25 Å, with a dipole correction. Its k-mesh is 2×2 shifted for structures and 2×2 shifted for energies, which are extrapolated from a Gaussian smearing of 0.2 eV. Each energy had a search for lower electronic states. rev-vdW-DF2's also tested for a magnet, and the other methods have spin only where it found one. Wavenumbers are with the slab held still, so by the reduced mass the stretch of a bond to one of its atoms is too low, by up to about half where that atom is much the lighter. Reactants and products are each at their lowest found, and apart, from runs that aren't among those timed here. Free molecules and solids were relaxed in rev-vdW-DF2 too, in cells and meshes of their own, and each method has one cutoff for them and the slab. Atoms count as bonded within 1.22 times the sum of their covalent radii plus 0.1 Å, and hollows of different stacking aren't told apart.", "search": "The learned potential PET-MAD began 18 scans and 40 guesses with the bonds half made, and refined the lowest, which it also tried at 24 other places. Another learned potential climbed from 32 copies of the lowest tops. DFT tried 2 of the lowest paths, and a lower one may exist. Moves between sites and conformers are taken to be faster than the step. One calculator jumped between all these structures, which is the likely cause of any warning on its trajectory's energy.", "known_errors": ["Against 15 barriers of small molecules on Ru, Rh, Ir and NiAl, derived from measurements (three are those of functionals that match molecular beams, one of them RPBE), the mean absolute error was 0.41 eV (46% of the mean size) in rev-vdW-DF2, 0.50 (55%) in r²SCAN+rVV10, 0.35 (39%) in optB88-vdW and 0.16 (18%) in RPBE. On average rev-vdW-DF2 put the 7 from the gas 0.56 eV (77%) too low, the 5 splittings on the surface 0.29 eV (31%) too low and the 3 recombinations 0.28 eV (22%) too high. In rev-vdW-DF2, 29 differences between them of over 0.2 eV (0.87 on average) were 58% off, and 86% had the right sign. So rev-vdW-DF2 missed our pass mark (0.2 eV and 25%, with differences under 50% off and 85% right in sign). RPBE met it. Trends between faces are barely tested. No measured case had a halogen, a precursor or a large ligand, or was on Mo or a silicide.", "A random 162 steps were searched again on PET-MAD alone, about three times as hard and from another seed. In rev-vdW-DF2 its top was over 0.1 eV lower (about 14% of a typical barrier) in 24, and that much higher in 11. Only 10 of the lower ones were converged saddles that lead to the products, and those were at most 0.5 eV lower.", "As a test of the program alone, VASP made r²SCAN+rVV10 single points on the same structures for 1099 steps of smaller fragments without spin. Its barriers differed from our DFT code's by a mean 0.004 eV (0.6% of their mean size), and by at most 0.03."], "outcome": "The top is a saddle that was converged on DFT's forces, with a negative curvature along its mode. DFT relaxations from its two sides gave the structures before and after it. Those could stop at 0.05 eV/Å, so either may be a shelf and no true minimum.", "top_above_the_reactants_eV": {"rev-vdW-DF2": 1.8, "r²SCAN+rVV10": 1.94, "optB88-vdW": 1.74, "RPBE": 1.9, "range": "0.20 eV, 11% of their mean size (0.20 eV without RPBE)"}, "top_above_the_free_molecule_eV": {"rev-vdW-DF2": 0.35, "r²SCAN+rVV10": 0.32, "optB88-vdW": 0.29, "RPBE": 1.08, "range": "0.79 eV, 155% of their mean size (0.06 eV without RPBE)", "signs": "agree"}, "reaction_energy_eV": {"rev-vdW-DF2": -0.66, "r²SCAN+rVV10": -0.76, "optB88-vdW": -0.75, "RPBE": -0.78, "range": "0.12 eV, 16% of their mean size (0.10 eV without RPBE)", "signs": "agree"}, "rates": {"about": "By transition-state theory, at kT/h over the highest in free energy of the top and the two sides, with no tunnelling, diffusion or count of equivalent paths. Where two fragments meet, a constant is per site, and is to be multiplied by both coverages. The adsorbate's atoms vibrate harmonically on a rigid slab, with imaginary modes and those under 50 cm⁻¹ raised to that, which understates the entropy of what is loosely bound.", "°C": [200, 300, 400], "forward": {"rev-vdW-DF2_zero_point_change_to_the_top_eV": -0.18, "rev-vdW-DF2_prefactor_over_the_top_at_300_°C_per_s": "6.1e+12", "log10_rate_constant_per_s": {"rev-vdW-DF2": [-4.6, -1.5, 0.7], "r²SCAN+rVV10": [-6.1, -2.7, -0.3], "optB88-vdW": [-4.0, -0.9, 1.2], "RPBE": [-5.7, -2.4, 0.0], "range": [2.1, 1.8, 1.5], "range_without_RPBE": [2.1, 1.8, 1.5]}}, "backward": {"rev-vdW-DF2_zero_point_change_to_the_top_eV": 0.0, "rev-vdW-DF2_prefactor_over_the_top_at_300_°C_per_s": "1.4e+12", "log10_rate_constant_per_s": {"rev-vdW-DF2": [-14.0, -9.4, -6.2], "r²SCAN+rVV10": [-16.6, -11.6, -8.0], "optB88-vdW": [-14.3, -9.7, -6.4], "RPBE": [-16.4, -11.4, -7.9], "range": [2.6, 2.2, 1.8], "range_without_RPBE": [2.6, 2.2, 1.8]}}, "from_the_gas": {"about": "Of an ideal gas that is trapped at every collision, and then either leaves or takes this step, on 15 sites a nm².", "collisions_per_site_and_s_at_10_Pa": [14000.0, 13000.0, 12000.0], "log10_chance_per_collision": {"rev-vdW-DF2": [-6.9, -6.2, -5.7], "r²SCAN+rVV10": [-6.6, -5.9, -5.4], "optB88-vdW": [-6.3, -5.7, -5.2], "RPBE": [-14.6, -12.6, -11.1], "range": [8.3, 6.9, 5.9], "range_without_RPBE": [0.6, 0.5, 0.5]}}}, "in_rev-vdW-DF2": {"apart": {"CH3NH2*": "N to 1 Si", "CH3*": "C to 1 Si", "NH2*": "N to 1 Si"}, "along_the_path": {"before": {"eV_against_the_top_on_the_structures_mesh": -1.79, "parting_C1–N5_Å": 1.49, "bonded": "N to 1 Si"}, "top": {"eV_against_the_top_on_the_structures_mesh": 0.0, "parting_C1–N5_Å": 2.29, "bonded": "N to 1 Si"}, "after": {"eV_against_the_top_on_the_structures_mesh": -1.34, "parting_C1–N5_Å": 3.65, "bonded": "C to 1 Rh; N to 1 Si"}}, "at_the_top": {"bonds_to_the_slab_Å": {"N5–Si(s)": [1.8]}, "own_bonds_Å": {"C1–H2": 1.08, "C1–H3": 1.08, "C1–H4": 1.09, "N5–H6": 1.02, "N5–H7": 1.02}, "bader_charge_e": -0.43, "bader_charges_e": {"C1": -0.1, "H2": 0.09, "H3": 0.08, "H4": 0.05, "N5": -1.31, "H6": 0.38, "H7": 0.38}, "work_function_eV": {"clean": 4.84, "with_it": 4.31}, "largest_move_of_a_slab_atom_Å": 0.22, "wavenumbers_cm-1": "471i 72 139 154 192 250 470 517 632 657 756 793 837 1330 1370 1499 2978 3152 3219 3368 3473", "structure_Å": "C1 0.00 0.00 1.97; H2 -0.35 -0.87 1.42; H3 0.04 0.99 1.53; H4 0.49 -0.17 2.94; N5 -2.25 0.46 1.96; H6 -2.25 1.35 2.47; H7 -2.67 -0.28 2.52; Si(s) -2.68 0.55 0.21"}}, "notes": ["No barrier was sought between the gas and its adsorbed state."], "run_times": ["a search for a fragment's poses with the learned potential PET-MAD (103 atoms): 138 s on 16 vCPUs (Intel Xeon).", "a search for a step's saddles with the learned potential PET-MAD (103 atoms): 1,633 s on 16 vCPUs (AMD EPYC).", "rev-vdW-DF2 search for a saddle and its ends in our DFT code, with the learned potential PET-MAD choosing the steps (103 atoms): 685 s on 16 vCPUs (AMD EPYC).", "rev-vdW-DF2 relaxation of a slab in our DFT code (96 atoms): 34 s on 16 vCPUs (AMD EPYC).", "rev-vdW-DF2 single point on a slab in our DFT code, with a search for lower electronic states, 3 runs (96 to 103 atoms): 30 to 280 s each on 16 vCPUs (AMD EPYC).", "r²SCAN+rVV10 single point on a slab in our DFT code, with a search for lower electronic states, 2 runs (96 to 103 atoms): 138 to 174 s each on 16 vCPUs (AMD EPYC).", "optB88-vdW single point on a slab in our DFT code, with a search for lower electronic states, 2 runs (96 to 103 atoms): 26 to 56 s each on 16 vCPUs (AMD EPYC, Intel Xeon).", "RPBE single point on a slab in our DFT code, with a search for lower electronic states, 2 runs (96 to 103 atoms): 19 to 29 s each on 16 vCPUs (AMD EPYC).", "searches for saddles and their ends with a learned potential, and not DFT (103 atoms): 9 s on one shared H100.", "rev-vdW-DF2 force constants of an adsorbate by finite differences in our DFT code, 2 runs (103 atoms): 351 to 445 s each on 16 vCPUs (AMD EPYC)."]}